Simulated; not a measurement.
{"formula": "Na3Sc2PuS6", "space_group": "C2/m", "property": "refractive index and optical absorption", "method": {"name": "r²SCAN by independent particles, moved to HSE06's gap, without excitons, local fields, phonons or spin–orbit coupling", "program": "dft", "known_error": "We have no test on magnets, and in our tests on 54 other crystals with direct gaps over 1.2 eV, it missed the refractive index measured below the gap by 3% on average."}, "notes": ["Spin–orbit coupling, which is left out, splits a partly filled f shell, and may change the gap and this spectrum markedly.", "The onsets share the error of HSE06's gap. We have no test on such magnets, and in our tests on four magnetic dioxides of actinides HSE06 missed the measured gap by 0.3 eV on average.", "The remaining notes are on the crystal's structure and ground state.", "A partly filled 5f shell has several states in r²SCAN, and a calculation can end in one that is up to 0.1 eV per atom above the lowest, with another gap and another ranking of the magnetic orders.", "r²SCAN puts the filled 5f levels of plutonium too high and the empty ones too low, so the real gap may be much wider than r²SCAN's.", "With spin–orbit coupling a gap in r²SCAN is usually too narrow, so it needn't be nearer the real one than the gap without.", "r²SCAN can choose the wrong magnetic order, or give one to a crystal that really has none."], "caution": "Some of these results are doubtful; see the notes after them.", "structure": {"cell": {"a": 6.723, "b": 11.604, "c": 6.948, "beta": 108.87}, "sites": [["Na", "2a", 0, 0, 0], ["Na", "4g", 0, 0.335, 0], ["Sc", "4h", 0, 0.1669, 0.5], ["Pu", "2d", 0, 0.5, 0.5], ["S", "4i", 0.2231, 0, 0.7222], ["S", "8j", 0.2495, 0.3248, 0.7207]], "relaxed_in": "r²SCAN", "starting_structure": "a calculated one from the Alexandria database"}, "values": {"refractive_index_at_long_wavelengths": 2.27, "electronic_permittivity": 5.15, "refractive_index_at_589_nm": 2.41, "refractive_index_at_589_nm_by_polarisation": {"nearly perpendicular to the ab plane": 2.21, "at 7° from a": 2.5, "nearly perpendicular to the ac plane": 2.51}, "birefringence_at_long_wavelengths": 0.208, "birefringence_at_589_nm": 0.293, "abbe_number": null, "onset_of_direct_absorption_at_1_per_μm_eV": 2.55, "onset_above_band_gap_eV": 0.18, "onset_of_direct_absorption_at_10_per_μm_eV": 3.19, "direct_absorption_at_589_nm_per_μm": 0, "efficiency_of_an_ideal_solar_cell_0.5_μm_thick_by_direct_absorption_percent": 10.4}, "ground_state": {"method": "r²SCAN", "program": "dft", "energy_above_hull_meV_per_atom": 13, "magnetic_order": "antiferromagnetic", "kind_of_order_is_decided_in_this_method": false}, "notes_on_the_results": {"notes": ["Every transition is moved up by 1.44 eV, which makes the least direct gap 2.40 eV, as in HSE06. The band gap in HSE06 is 2.37 eV, and without phonons nothing is absorbed between the two.", "The transition across r²SCAN's least direct gap is forbidden or nearly so: its Kane energy 2|p|²/m is under 0.01 eV. The first transition at that point whose mean Kane energy is 1 eV or more lies 2.65 eV higher.", "Some polarisation reaches 1 per μm at 2.54 eV, and at 2.67 eV all of them do, a spread of 0.13 eV. The first polarisation lies at 20° from a and the last at 11° from c, 80° apart. In between, the strongest absorption falls back to 1.1 per μm, at 2.64 eV.", "Up to 9 eV, the mean ε₂, smoothed by 0.1 eV, has peaks of 2.2 at 3.6 eV, 8.0 at 5.1 eV and 6.8 at 6.9 eV.", "The mean index rises by 0.1828 from 656 to 486 nm, for an Abbe number of 7.7, which doesn't count, since the crystal absorbs at or near those wavelengths.", "Sunlight (AM1.5G) offers 8.0 mA/cm² above the band gap of 2.37 eV, of which a film 500 nm thick on a mirror, with no reflection at its front, absorbs 5.5. With only the radiative loss of a perfect absorber with that gap, a film's efficiency would be 10.4%. That is as uncertain as the absorption near the edge.", "The shift exceeds the gap that it corrects, so the strength of the absorption near the edge is uncertain. Where that absorption is strong, the index is uncertain too, even at long wavelengths. In a magnet one shift for all transitions is crude, and those within an ion's own shell, which colour many such crystals, are missing. With Pu, spin–orbit coupling could lower the edge by anything from almost nothing to about 1.2 eV, and no value from this spectrum is corrected for that. If p, d or f levels of Pu form a band edge, spin–orbit coupling mixes them, which can brighten a weak or forbidden transition, though not one that parity forbids, and can shrink the spread between polarisations. r²SCAN misplaces the f levels of Pu, so the transitions from or to them are unreliable.", "The remaining notes are on the crystal's structure and ground state.", "The ground state's moments on plutonium are the spins alone, without the orbital moments that spin–orbit coupling brings. The real moments on plutonium, and their order, may be quite different, or they may vanish.", "The magnetic order is undecided, since the lowest states are too close to rank with confidence."]}, "run_times": {"this_property": ["HSE06 single point with band energies, 2 runs (24 atoms, 18 k-points, bands at 8 k-points, spin-polarised): 22 to 44 min each on 32 vCPUs.", "PBEsol+U single point, 2 runs (24 atoms, 8 k-points, spin-polarised): 23 s to 5.4 min each on 4 vCPUs (Intel Xeon).", "PBEsol+U search for the lowest filling of the orbitals (24 atoms, 8 k-points, spin-polarised, light settings): 5.8 min on 4 vCPUs (Intel Xeon).", "r²SCAN single point with independent-particle optics (24 atoms, 90 k-points, 141 empty bands, k·p interpolation between the k-points, spin-polarised): 50 min on 32 vCPUs (Intel Xeon).", "r²SCAN single point with independent-particle optics (24 atoms, 90 k-points, 1 k-point for the optics, 79 empty bands, spin-polarised): 24 min on 16 vCPUs (Intel Xeon).", "Together these used 69 vCPU-hours."]}}